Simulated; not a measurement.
{"formula": "CaAu2In", "space_group": "P6_3/mmc", "property": "optical response and colour of a metal", "method": {"name": "r²SCAN", "program": "dft", "known_error": "In our tests on 21 metals, its reflectance near 633 nm missed the measured one by 4 percentage points in the median, but by 19 to 28 in copper, TiN and AuAl₂, and in an earlier test by 38 in VN."}, "notes": ["The spectrum is that of independent particles, without local fields or spin–orbit coupling. The free electrons' damping isn't calculated, but taken as 0.1 eV. The transitions between bands are smeared by 0.1 eV, and their lifetimes, which would smooth peaks and dips, are left out.", "A reflectance is a flat surface's at normal incidence, and the colour is that of its mirror reflection in daylight. They and ε are means over polarisations. The film is free-standing and has that mean ε, and the sunlight is AM1.5G. The sphere is far smaller than the wavelength, and a value for a range is a mean over photon energy.", "r²SCAN puts the filled d bands of Au too high, so any transitions from them begin too low, in a true metal by some tenths of an eV.", "The lowest plasmon is taken as the first energy at which ε₁ rises through zero with an ε₂ under 2, or under 5 if that zero is sharp. The strongest peak of energy loss can lie far higher. Over 8 eV ε₁ often grazes zero, so the plasmon can be many eV wide, and another zero could have counted. Its energy hasn't been tested against measurement."], "caution": "The crystal's structure or ground state is in some doubt; see the notes after the results.", "values": {"unscreened_plasma_energy_of_free_electrons_eV": 5.6, "least_unscreened_plasma_energy_over_polarisations_eV": 4.32, "polarisation_of_plasmon_and_onset": "across c", "lowest_plasmon_eV": 11.08, "interband_onset_eV": null, "reflectance_percent": {"450 nm": 43, "550 nm": 70, "633 nm": 74, "650 nm": 75}, "permittivity_at_633_nm": {"ε1": -12, "ε2": 8.2}, "interband_ε2": {"0.5 eV": 74, "0.75 eV": 83, "1 eV": 38, "1.25 eV": 21, "1.5 eV": 13, "2 eV": 7.5, "3 eV": 7.1, "5 eV": 5.8}, "plasmonic_quality_−ε1/ε2_at_633_nm": 1.4, "colour_CIELAB": {"L*": 86, "a*": -4, "b*": 21, "C*": 21}, "sunlight_absorbed_by_an_opaque_piece_percent": 27, "daylight_through_a_10_nm_film_percent": 45, "width_of_hyperbolic_range_eV": 0.0, "absorption_of_a_small_sphere_in_water_um2_per_um3": {"400 to 700 nm": 32, "700 to 1350 nm": 3.2}, "mean_interband_ε2_from_800_to_2500_nm": 44}, "structure": {"cell": {"a": 4.73, "c": 9.171}, "sites": [["Ca", "2c", "1/3", "2/3", 0.25], ["Au", "4f", "1/3", "2/3", 0.5905], ["In", "2a", 0, 0, 0]], "relaxed_in": "r²SCAN", "starting_structure": "a calculated one from the Open Quantum Materials Database"}, "ground_state": {"method": "r²SCAN", "program": "dft", "energy_above_hull_meV_per_atom": 1, "magnetic_order": "none"}, "notes_on_the_results": {"notes": ["The free electrons' plasma energy is 5.60 eV (6.1 across c and 4.3 along c). The plasmon is given for light polarised across c, where the crystal conducts best. That polarisation's ε₁ first rises through zero at 4.21 eV, but with an ε₂ of 4.8 that is too damped to count as a plasmon. With such a loss a zero counts only if its width is under a fifth of its energy, and this one's width is 1.82 eV. The lowest zero that is sharp, or has little loss, is the plasmon at 11.08 eV.", "Up to 8 eV, the mean ε₂ of the transitions between bands has local peaks of 7.1 at 3.0 eV and 6.0 at 4.8 eV. For light polarised across c, the ε₂ of the transitions between bands is already over 1 at 0.3 eV, the lowest energy that is looked at, so no onset is given. A clear window, in which it stays under 1 just above the plasmon, is looked for only where the plasmon lies under 5 eV.", "At 633 nm, by axis, ε is −14 + 6.3i across c and −6.1 + 12i along c. Depending on the polarisation, it reflects 82% across c and 58% along c, a contrast of 24 points.", "Between 0.5 and 5 eV, a small sphere of it in water absorbs with its most prominent peak at 2.59 eV, where its cross-section for each volume is 57 μm² per μm³ and ε is −3.6 + 3.9i for the polarisation that absorbs most. By 5 eV that cross-section has risen further, to 76. The sphere's plasmon needs ε₁ near −3.5 and a small ε₂.", "From 5.59 eV to 6.83 eV, ε₁ is negative for one polarisation and positive for another, and that is the widest of several such stretches. But to count as hyperbolic it has to be larger in size than ε₂ in both, and no such range is 0.05 eV wide. Within that stretch it comes nearest at 5.88 eV, where ε is −1.7 + 4.3i across c and 0.89 + 3.7i along c.", "The remaining notes are on the crystal's structure and ground state.", "Learned potentials relaxed some other structures of this formula and put them higher, and DFT didn't calculate them, so one may still be lower."]}, "run_times": {"this_property": ["r²SCAN single point with independent-particle optics (8 atoms, 405 k-points, 61 empty bands): 43 min on 4 vCPUs (AMD EPYC)."]}}